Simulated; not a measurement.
{"formula": "K3Mo2Br9", "space_group": "P6_3/m", "property": "electronic permittivity and Born charges", "method": {"name": "HSE06 perturbation theory, with the ions held, on the structure from r²SCAN+U+rVV10 (U = 2.7 eV on Mo), in its magnetic order and averaged over that order's domains", "program": "dft", "known_error": "In our tests of HSE06 on 15 magnetic insulators, beside four in which it gave no value or didn't finish, the electronic permittivity was typically 6% from the measured one, and no crystal's mean error was much over 10%, except in two compounds of Eu, whose values were 20 and 51% too high, but no tested crystal had a moment on a 4d or 5d metal."}, "notes": ["The indices and the reflectance, at normal incidence, hold well below the gap and above the vibrations, and the polarisability is by Clausius and Mossotti's relation. A single permittivity is a mean over directions, and the single index and the reflectance follow from the mean electronic permittivity. The principal indices are listed lowest first, and the birefringence is their spread.", "Tensors have x along a and y in the plane of a and b, and a Born tensor is that of the atom at its site's listed position, with a row for each direction of the field. An element's sites are numbered in the structure's order.", "The structure's stability wasn't tested in HSE06.", "The remaining notes are on the crystal's structure and ground state.", "r²SCAN+U+rVV10 can choose the wrong magnetic order, or give one to a crystal that really has none."], "caution": "Some of these results are doubtful; see the notes after them.", "values": {"electronic_permittivity": 3.37, "refractive_index": 1.83, "principal_refractive_indices": [1.805, 1.805, 1.892], "birefringence": 0.088, "reflectance_below_the_gap": 0.087, "electronic_polarisability_Å3_per_formula_unit": 46.1, "electronic_permittivity_tensor": [[3.26, 0, 0], [0, 3.26, 0], [0, 0, 3.58]], "born_charges_e": [{"site": "K1", "mean": 1.23, "tensor": [[1.36, -0.03, 0], [0.03, 1.36, 0], [0, 0, 0.99]]}, {"site": "K2", "mean": 1.3, "tensor": [[1.22, -0.05, 0], [0.05, 1.22, 0], [0, 0, 1.47]]}, {"site": "Mo", "mean": 2.32, "tensor": [[2.11, -0.01, 0], [0.01, 2.11, 0], [0, 0, 2.72]]}, {"site": "Br1", "mean": -0.91, "tensor": [[-1.22, -0.28, 0], [-0.3, -0.47, 0], [0, 0, -1.05]]}, {"site": "Br2", "mean": -0.95, "tensor": [[-0.62, -0.14, -0.1], [-0.18, -1.21, -0.42], [-0.16, -0.49, -1.04]]}]}, "structure": {"cell": {"a": 7.373, "c": 18.609}, "sites": [["K", "2a", 0, 0, 0.25], ["K", "4f", "1/3", "2/3", 0.0567], ["Mo", "4f", "1/3", "2/3", 0.6623], ["Br", "6h", -0.0044, 0.4497, 0.25], ["Br", "12i", 0.1146, 0.3366, 0.5868]], "relaxed_in": "r²SCAN+U+rVV10 (U = 2.7 eV on Mo)", "starting_structure": "a measured one from the Crystallography Open Database"}, "ground_state": {"method": "r²SCAN+U+rVV10", "program": "dft", "energy_above_hull_meV_per_atom": 0, "magnetic_order": "antiferromagnetic"}, "notes_on_the_results": {"notes": ["Those differ slightly, which adds to the error of any difference between the runs, and can by itself fail a check.", "The field's k-mesh was a little too coarse. So HSE06's response is corrected by half of the change that PBEsol+U shows from that mesh to a converged one, since HSE06's electronic permittivity changed by about that share in our tests. Uncorrected, the mean electronic permittivity is 3.33.", "The remaining notes are on the crystal's structure and ground state.", "A U works against bonds between atoms of Mo or W, and favours moments in their place. In this crystal, atoms of Mo or W have moments, and their polyhedra share edges or faces. Not all such neighbours really bond. But if these do, their moments, their couplings and the gap may be false, and a form with shorter bonds may be more stable.", "The gap in r²SCAN+U+rVV10 may be too narrow, but a U on Mo or W can also open a gap in a crystal that is really a metal."]}, "run_times": {"this_property": ["HSE06 single point (56 atoms, 2 k-points, spin-polarised): 44 s on 16 vCPUs (AMD EPYC).", "HSE06 DFPT permittivity and Born charges with their ground state (56 atoms, 2 k-points, spin-polarised): 3.3 h on 32 vCPUs (AMD EPYC).", "PBEsol+U single point, 2 runs (56 atoms, spin-polarised): 14 s (6 k-points) and 40 s (24 k-points) on 16 vCPUs (AMD EPYC).", "PBEsol+U single point with band energies, 2 runs (56 atoms, 24 k-points, spin-polarised): 91 s (bands at 33 k-points) and 1.8 min (bands at 38 k-points) on 16 vCPUs (AMD EPYC).", "PBEsol+U DFPT permittivity and Born charges with their ground state (56 atoms, 2 k-points, spin-polarised): 10 min on 16 vCPUs (AMD EPYC).", "PBEsol+U DFPT permittivity and Born charges with their ground state (56 atoms, 12 k-points, further k-points of its own for the field's response, spin-polarised): 2.7 min on 16 vCPUs (AMD EPYC).", "Together these used 110 vCPU-hours."]}}